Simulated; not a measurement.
{"formula": "ZnF2", "space_group": "P4_2/mnm", "property": "relaxed structure and ground state", "method": {"name": "r²SCAN+rVV10", "program": "dft", "in_general": "The crystal is relaxed with density functional theory in a plane-wave PAW code, using r²SCAN+rVV10, with spin. That is r²SCAN, a meta-GGA functional, with the nonlocal rVV10 term for dispersion forces. DFT starts from a learned potential's guess (PET-MAD or PET-OMat) where that lies near the starting structure, and from the starting structure too where the guess goes far. A few collinear magnetic orders are tried wherever a moment survives, and the relaxation keeps the starting symmetry unless such an order lowers it. All this is at 0 K, for perfectly ordered crystals, without zero-point energy, spin–orbit coupling or a Hubbard U."}, "structure": {"cell": {"a": 4.681, "c": 3.122}, "sites": [["Zn", "2a", 0, 0, 0], ["F", "4f", 0.3029, 0.3029, 0]], "relaxed_in": "r²SCAN+rVV10", "starting_structure": "a measured one from the Crystallography Open Database", "before_relaxation": {"space_group": "P4_2/mnm", "cell": {"a": 4.704, "c": 3.134}, "sites": [["Zn", "2a", 0, 0, 0], ["F", "4f", 0.3035, 0.3035, 0]]}}, "values": {"volume_Å3_per_atom": 11.4, "density_g_per_cm3": 5.02, "formation_energy_eV_per_atom": -2.619, "cohesive_energy_eV_per_atom": 3.77, "band_gap_eV": 4.22, "least_direct_gap_eV": 4.22, "magnetic_order": "none"}, "measured": ["Measured at 293 K: a = 4.704 Å and c = 3.134 Å (O'Toole and Streltsov, Acta Crystallographica B, 2001; COD 2103615). The relaxed volume is 1.4% smaller. In the measured cell, the relaxed fractional coordinates put every atom within 0.01 Å of its measured place."], "notes_on_the_results": {"notes": ["Relaxed ZnF₂: space group P4_2/mnm, 6 atoms in the primitive cell, 11.40 Å³ per atom, 5.02 g/cm³", "Neighbours: Zn has 6 F (2 at 2.01 and 4 at 2.03 Å) [ZnF₆ octahedron, angles 80 to 100°]. F has 3 Zn (1 at 2.01 and 2 at 2.03 Å). The shortest Zn–Zn distance is 3.12 Å.", "Formation energy: −2.619 eV per atom, from hcp Zn (space group P6_3/mmc) and F₂ molecules.", "Cohesive energy: 3.77 eV per atom, from free atoms. The elements' own are Zn 1.68, F 0.89.", "Magnetism: no moments survive from a start with parallel spins.", "Band gap (r²SCAN+rVV10): 4.22 eV, direct, at Γ."]}, "run_times": {"this_calculation": ["r²SCAN+rVV10 single point, 2 runs (6 atoms): 4 s (512 k-points) and 7 s (128 k-points, spin-polarised) on 4 vCPUs (Intel Xeon).", "r²SCAN+rVV10 relaxation (6 atoms, 128 k-points, 7 steps): 12 s on 4 vCPUs (Intel Xeon).", "r²SCAN+rVV10 single point with band energies, 2 runs (6 atoms, 128 k-points): 3 s (bands at 23 k-points) and 8 s (bands at 108 k-points) on 4 vCPUs (Intel Xeon).", "Together these used 2.3 vCPU-minutes."]}}